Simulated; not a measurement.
{"material": "amorphous Ge₃₄Te₄₅Se₂₁", "nominal_atomic_percent": {"Ge": 34.0, "Se": 21.0, "Te": 45.0}, "how_its_cells_were_made": "A learned potential (a NEP) cooled 6 melts of about 100 atoms (starting temperature 1200 K) at 0.7 K/ps, under 0.3 GPa, and another, PET-MAD, annealed them. VASP, in r²SCAN+rVV10 without spin, then relaxed each glass's atoms and volume at 0 K. The melts were cooled under a load, which was chosen to bring six trial glasses near their measured densities. So fast a quench leaves more disorder than a real glass has, and the composition may really crystallise or unmix.", "cell": "Number 2 of 6. One cell's values scatter about the glass's.", "atoms_in_the_cell": {"Ge": 34, "Se": 21, "Te": 45}, "structure": {"method": "A learned potential's quench, last relaxed in r²SCAN+rVV10 by our DFT code.", "cubic_cell_side_angstrom": 14.837, "positions_angstrom": {"Ge": [[6.51, 4.24, 0.86], [8.76, 6.6, 8.36], [14.54, 8.25, 14.55], [5.57, 7.97, 7.19], [0.33, 4.83, 3.17], [8.48, 0.77, 12.24], [14.26, 13.74, 4.92], [8.22, 2.71, 8.25], [3.0, 4.1, 14.04], [11.3, 12.15, 6.66], [6.95, 13.35, 0.59], [5.16, 7.1, 13.93], [11.85, 8.34, 11.24], [7.99, 2.88, 4.03], [2.61, 5.74, 6.16], [13.32, 14.03, 0.2], [14.14, 4.78, 11.97], [4.96, 10.86, 4.75], [10.79, 10.14, 14.33], [0.29, 12.91, 8.36], [10.97, 12.17, 11.1], [12.06, 11.44, 3.16], [5.72, 14.4, 3.42], [14.19, 6.74, 8.06], [5.33, 3.1, 6.16], [1.93, 1.19, 5.32], [5.0, 1.07, 13.04], [0.59, 1.26, 12.09], [11.78, 4.46, 7.34], [14.15, 1.46, 2.94], [13.45, 12.69, 11.17], [8.45, 12.54, 8.75], [4.28, 9.98, 1.2], [11.78, 2.32, 13.91]], "Se": [[3.17, 10.38, 3.26], [12.84, 9.75, 13.15], [1.33, 3.7, 11.54], [7.82, 4.97, 2.69], [1.49, 2.73, 3.21], [4.66, 13.64, 1.47], [7.04, 5.61, 13.83], [14.7, 11.84, 6.26], [10.99, 6.07, 8.95], [3.44, 6.14, 12.66], [14.68, 13.14, 13.14], [13.51, 14.34, 9.39], [11.95, 13.64, 4.17], [0.85, 6.51, 4.75], [14.32, 0.99, 6.03], [4.36, 7.6, 1.28], [10.71, 11.83, 1.18], [14.0, 4.26, 8.13], [4.27, 4.58, 1.41], [9.45, 11.4, 12.78], [3.09, 11.35, 14.49]], "Te": [[6.03, 9.33, 12.81], [13.29, 8.33, 2.09], [14.2, 1.94, 0.09], [4.77, 2.01, 10.6], [6.55, 0.98, 7.26], [6.87, 10.56, 1.13], [5.13, 6.93, 9.58], [11.0, 14.7, 13.7], [7.21, 9.87, 3.89], [7.6, 4.84, 6.86], [10.24, 10.59, 9.08], [8.2, 13.77, 3.01], [9.4, 1.58, 2.01], [7.67, 7.58, 10.5], [9.42, 7.96, 14.67], [5.27, 2.12, 3.6], [4.9, 6.47, 5.12], [6.98, 1.67, 0.05], [10.74, 6.35, 12.81], [11.64, 5.96, 5.18], [4.72, 13.33, 5.5], [14.32, 7.16, 10.88], [1.21, 5.72, 0.79], [6.07, 12.28, 9.8], [2.61, 0.5, 13.94], [4.17, 10.15, 7.12], [6.42, 13.58, 12.34], [2.55, 14.13, 8.05], [14.45, 10.85, 2.35], [7.73, 3.14, 10.81], [13.39, 5.72, 14.4], [10.2, 3.86, 0.43], [8.06, 8.71, 6.8], [9.86, 14.35, 10.13], [12.55, 4.4, 3.16], [3.45, 10.08, 12.28], [0.12, 10.89, 10.02], [8.72, 13.0, 6.29], [12.09, 3.26, 11.46], [2.06, 7.08, 8.27], [0.97, 14.02, 2.87], [2.66, 14.75, 10.81], [2.72, 3.24, 7.07], [10.7, 2.1, 7.54], [11.24, 9.91, 5.03]]}}, "density": {"method": "The volume that VASP's r²SCAN+rVV10 gave after the learned potential's quench.", "known_error": "It was about 4% under the measured density in 32 chalcogenide glasses and films.", "g_per_cm3": 5.02}, "thermal_conductivity": {"method": "Calculated by the harmonic theory of Allen and Feldman, in r²SCAN+rVV10 without spin, by our plane-wave PAW DFT code. That relaxed the cell's atoms again at its volume, to 0.003 eV/Å, and found its force constants by perturbation theory, at 300 eV and Γ. They were interpolated to 4×4×4 wavevectors, with the long-ranged forces of the Born charges. A mode's diffusivity sums its couplings to the others by the heat flux, and we gave that sum's delta function a Gaussian's standard deviation of 0.32 meV, which is four spacings of the lower half of the modes. The modes have Bose–Einstein statistics, and the structure is frozen at every temperature. Anharmonicity, the long free paths of sound waves, any electrons' heat and a film's interfaces are left out.", "known_error": "It usually reads low, and it failed its check on changes. For about 35 chalcogenide glasses and films at room temperature, it gave a median of about 0.75 of the measured value, and 0.6 to 1.15 for eight in ten. Most bulk selenides read about 0.7, as did Ge₂Sb₂Te₅, the best-measured film, while one laboratory's films and two Te-rich glasses mostly read high. It followed the changes among bulk Ge–Ga–Se glasses, but among like tellurides it did worse than assuming none. Other temperatures are unchecked, and many such glasses soften or crystallise below 600 K.", "at_300_k_w_per_m_k": 0.136, "along_x_y_and_z_at_300_k_w_per_m_k": [0.118, 0.136, 0.153], "by_temperature_w_per_m_k": {"100 K": 0.126, "150 K": 0.132, "200 K": 0.134, "250 K": 0.135, "300 K": 0.136, "400 K": 0.136, "500 K": 0.136, "600 K": 0.137}}, "dielectric_response": {"method": "Perturbation theory in r²SCAN+rVV10 by our DFT code, on one shifted k-point, with the ions' part from the harmonic modes at Γ. One soft mode can dominate that part in a cell.", "known_error": "These weren't checked against measurements, and defect levels in a quenched cell's gap can inflate them. In 99 chalcogenide cells the electronic constant was a median 6% above that of a method in VASP, and the static one 9%. In this cell, the program warned that the k-points may be too few for this response.", "electronic_dielectric_constant": 13.1, "static_dielectric_constant": 27.1, "mean_born_charges_e": {"Ge": 2.35, "Se": -1.78, "Te": -0.94}}, "run_times": ["r²SCAN+rVV10 relaxation, perturbation theory with a field and Allen–Feldman sums in our DFT code (100 atoms): 2,881 s on 16 vCPUs (AMD EPYC)."]}